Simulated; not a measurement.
{"material": "amorphous SiO₂/largely crystalline HfO₂ with an oxide layer of La", "family": "dipole layers between amorphous silica and largely crystalline hafnia", "design": {"dopant": "La", "codopant": null, "share": 50}, "added_cations_1e14_per_cm2": {"La": 7.26}, "method": "Learned potentials made this structure. NEP89 quenched the two films, and PET-MAD relaxed them, and then, with every mass set to 25 u, melted the middle of the stack at 5000 K, held it at 3200 K for 4.5 ps, cooled it to 1400 K in 9 ps and then to 100 K, and relaxed it. r²SCAN at 500 eV (PAW, Γ point, dipole correction) then relaxed it for up to 12 steps, towards 0.12 eV/Å. Atoms tagged 0 stayed where the potentials put them, and those tagged 2 moved as one body. The undoped stacks' and crystalline oxides' values were calculated beforehand in the DFT code, with the same PAW files. A threshold shift is the vacuum step of a blank, which is the same stack with a layer of HfO₂, less this stack's.", "check_against_measurements": "This method missed its check: for six elements, differences between mean shifts were 0.32 V off, where 0.25 was allowed and predicting no change gives 0.44. That supports a large change's direction, and not its size. The other quantities are unchecked.", "limits": "There is no silicon channel, gate metal or fixed charge, and the layer was put at the interface by hand. The potentials have no explicit long-range electrostatics. PET-MAD's energies favour large dipoles more than r²SCAN's do, so it probably exaggerates differences between layers. The slab's free faces can set its gap. The melt's height is fixed by an assumed volume for each oxide, which the added thickness mostly repeats.", "note": "This is one small glass. Its step scatters from glass to glass by 0.6 to 1.2 V, depending on the layer, so only the mean of many is a prediction. A state's shares are as the DFT code divides it among the atoms, and another division would give other shares.", "zero_of_the_shifts": "The blank only adds HfO₂ to HfO₂, which should shift nothing, yet its vacuum step lies 0.26 ± 0.05 V from that of the stack with no layer, for an unknown cause. So the zero of these shifts is unsure by about that much, and those from the blank were mostly more negative than the measured ones.", "threshold_shift_of_all_cells_V": {"mean": -0.573, "standard_error": 0.06, "cells": 127, "mean_from_the_stack_with_no_layer": -0.309}, "r2SCAN": {"vacuum_step_hafnia_less_silica_eV": -2.431, "slab_gap_eV": 3.123, "highest_filled_state_shares": {"Si": 0.03, "O": 0.94, "Hf": 0.0, "La": 0.03}, "lowest_empty_state_shares": {"Si": 0.0, "O": 0.39, "Hf": 0.61, "La": 0.0}, "threshold_shift_V": 1.013, "largest_force_left_eV_per_angstrom": 0.103, "dopants": {"La": {"effective_coordination_number": 5.49, "oxygen_bond_angstrom": 2.423, "share_of_its_oxygens_on_Si": 0.48, "share_of_its_oxygens_on_Hf": 0.55}}, "Si_O_Si_bridges": 41, "oxygens_on_one_Si": 14, "O_O_bonds": 0}, "structure_from_the_learned_potentials": {"cell_angstrom": [10.5, 10.5, 30.0], "elements": "Si O O Si Si Si Si O O Si Si O Si O O O O O O Si O O Si O O O O Si O Si O Si O O O O O O Si O O O Si O Si O Si Si O Si O Si Si O O Si O O O O O O O Si O Si O O O O O O O O O Hf Hf Hf O O O Hf O Hf O Hf O Hf Hf Hf O O O Hf O O Hf Hf O O Hf Hf O O O Hf O O Hf O O Hf O O O O O Hf Hf O O Hf O O Hf O O Hf Hf O O O O O O O O O O O Hf O O O O O O O O La O O O La La O La La O O La La La O", "tags": "00011000001101010111011001100101111101110100111110001101111001001010101012121222221222212211211211212121112211121121212211221222211121121121112211111111111111111111", "positions_angstrom": [[0.76, 0.581, 6.129], [4.452, 4.374, 8.295], [8.65, 3.185, 7.018], [7.371, 3.458, 12.924], [9.575, 4.076, 10.805], [4.683, 7.5, 6.828], [5.706, 1.906, 6.221], [0.191, 9.733, 6.835], [2.17, 0.05, 5.476], [8.631, 1.666, 6.429], [6.534, 7.01, 10.868], [3.621, 8.42, 10.664], [9.533, 9.768, 7.978], [2.8, 2.653, 16.278], [4.379, 6.017, 6.215], [0.076, 2.843, 11.193], [1.183, 1.844, 7.054], [0.552, 0.134, 11.687], [9.71, 1.584, 13.364], [8.342, 0.716, 13.115], [5.341, 3.475, 5.957], [5.534, 9.989, 9.609], [4.926, 4.598, 14.197], [3.704, 10.429, 7.731], [3.813, 7.754, 8.184], [4.634, 10.283, 12.311], [10.045, 5.484, 11.479], [9.352, 4.511, 7.622], [2.787, 3.875, 6.318], [0.049, 7.439, 14.807], [4.206, 8.718, 5.838], [4.36, 2.242, 15.888], [10.074, 9.914, 9.484], [5.408, 6.088, 14.467], [4.186, 1.252, 14.58], [6.152, 8.426, 11.546], [7.197, 1.58, 5.678], [5.133, 6.391, 10.343], [3.228, 4.358, 9.434], [8.127, 3.712, 11.494], [8.646, 0.603, 7.671], [5.802, 3.965, 12.914], [1.56, 3.396, 7.265], [2.054, 3.38, 8.811], [3.78, 7.117, 9.69], [5.514, 10.462, 19.174], [9.249, 6.764, 12.041], [0.435, 1.674, 12.258], [2.689, 5.935, 9.577], [7.62, 7.162, 7.977], [9.89, 1.242, 5.436], [4.726, 0.668, 8.761], [4.917, 9.388, 11.008], [1.786, 1.872, 13.081], [8.622, 8.436, 7.974], [9.85, 9.726, 11.052], [7.433, 6.923, 9.546], [3.972, 1.42, 9.943], [7.991, 10.313, 14.389], [9.582, 4.357, 9.218], [0.354, 4.46, 6.986], [9.786, 8.136, 11.371], [4.675, 0.869, 5.501], [4.265, 4.461, 6.67], [8.509, 10.394, 11.719], [3.661, 10.243, 6.106], [3.64, 3.966, 10.895], [8.454, 5.859, 7.393], [9.506, 7.419, 16.051], [5.608, 1.663, 7.838], [7.134, 1.815, 12.978], [6.298, 7.531, 7.09], [5.182, 1.351, 16.936], [6.625, 1.558, 24.562], [8.031, 8.816, 19.844], [5.187, 1.557, 23.036], [6.276, 1.709, 18.719], [10.442, 5.052, 23.032], [6.299, 10.306, 22.75], [9.07, 5.051, 24.5], [3.773, 6.812, 22.557], [10.437, 1.556, 23.034], [3.485, 8.881, 18.67], [5.184, 8.558, 23.042], [3.771, 10.31, 22.554], [7.772, 10.305, 24.134], [9.031, 3.296, 22.549], [3.725, 7.0, 20.387], [7.775, 6.804, 24.135], [7.776, 3.301, 24.132], [0.401, 9.004, 14.574], [2.425, 8.676, 20.817], [3.814, 8.562, 24.514], [0.574, 5.082, 18.869], [6.86, 8.529, 16.245], [9.025, 6.806, 22.55], [3.894, 10.216, 20.394], [9.205, 10.348, 20.442], [1.373, 8.557, 24.561], [2.727, 1.258, 19.842], [2.522, 6.806, 24.139], [8.86, 3.065, 20.456], [6.308, 3.305, 22.741], [10.279, 1.6, 20.913], [10.088, 6.936, 18.885], [3.693, 3.152, 20.401], [1.058, 3.304, 22.741], [6.631, 5.053, 24.562], [1.111, 8.424, 19.271], [8.101, 4.045, 14.241], [4.74, 6.637, 18.546], [2.524, 3.304, 24.136], [7.167, 6.318, 19.695], [5.069, 8.449, 20.904], [1.051, 6.806, 22.748], [7.222, 4.93, 17.119], [1.049, 10.307, 22.748], [8.838, 6.983, 20.442], [2.52, 10.308, 24.138], [9.066, 8.556, 24.505], [7.133, 3.544, 19.599], [6.018, 4.995, 18.709], [3.815, 1.557, 24.511], [3.78, 3.303, 22.553], [2.121, 4.71, 15.548], [6.3, 6.807, 22.751], [1.378, 5.054, 24.562], [10.436, 8.557, 23.034], [5.191, 5.054, 23.038], [9.895, 5.041, 20.735], [1.228, 6.356, 14.812], [2.058, 6.522, 19.271], [9.022, 10.307, 22.548], [4.602, 5.075, 20.778], [4.974, 1.622, 20.95], [6.626, 8.556, 24.565], [1.334, 8.421, 17.222], [5.246, 3.565, 15.466], [1.373, 1.56, 24.563], [7.832, 1.246, 20.143], [3.144, 7.748, 17.016], [4.798, 3.291, 18.718], [3.819, 5.055, 24.507], [9.065, 1.551, 24.507], [7.622, 6.463, 11.984], [3.353, 4.342, 13.936], [10.476, 10.164, 18.851], [0.159, 1.102, 16.238], [1.95, 3.806, 19.578], [9.21, 9.748, 16.479], [3.659, 8.978, 15.578], [10.266, 8.526, 20.955], [7.829, 1.367, 17.411], [5.572, 9.809, 14.559], [1.199, 1.823, 18.282], [9.821, 3.313, 18.725], [4.004, 2.18, 12.053], [1.895, 0.246, 14.864], [9.476, 6.912, 13.635], [3.229, 5.778, 16.604], [7.51, 6.386, 15.269], [6.23, 8.463, 18.503], [8.81, 3.11, 16.425], [0.585, 4.429, 16.908]]}, "structure_after_r2SCAN": {"cell_angstrom": [10.5, 10.5, 30.0], "elements": "Si O O Si Si Si Si O O Si Si O Si O O O O O O Si O O Si O O O O Si O Si O Si O O O O O O Si O O O Si O Si O Si Si O Si O Si Si O O Si O O O O O O O Si O Si O O O O O O O O O Hf Hf Hf O O O Hf O Hf O Hf O Hf Hf Hf O O O Hf O O Hf Hf O O Hf Hf O O O Hf O O Hf O O Hf O O O O O Hf Hf O O Hf O O Hf O O Hf Hf O O O O O O O O O O O Hf O O O O O O O O La O O O La La O La La O O La La La O", "tags": "00011000001101010111011001100101111101110100111110001101111001001010101012121222221222212211211211212121112211121121212211221222211121121121112211111111111111111111", "positions_angstrom": [[0.76, 0.581, 6.129], [4.452, 4.374, 8.295], [8.65, 3.185, 7.018], [7.491, 3.397, 12.912], [9.628, 4.029, 10.778], [4.683, 7.5, 6.828], [5.706, 1.906, 6.221], [0.191, 9.733, 6.835], [2.17, 0.05, 5.476], [8.631, 1.666, 6.429], [6.525, 7.003, 10.862], [3.594, 8.41, 10.673], [9.533, 9.768, 7.978], [3.07, 2.623, 16.315], [4.379, 6.017, 6.215], [0.143, 2.788, 11.086], [1.183, 1.844, 7.054], [0.626, 0.063, 11.709], [9.814, 1.607, 13.294], [8.478, 0.688, 13.073], [5.341, 3.475, 5.957], [5.512, 9.998, 9.644], [5.061, 4.564, 14.151], [3.704, 10.429, 7.731], [3.813, 7.754, 8.184], [4.585, 10.258, 12.337], [10.076, 5.432, 11.474], [9.352, 4.511, 7.622], [2.787, 3.875, 6.318], [0.152, 7.242, 14.731], [4.206, 8.718, 5.838], [4.571, 2.199, 15.805], [10.129, 9.918, 9.463], [5.48, 6.068, 14.434], [4.3, 1.293, 14.469], [6.146, 8.416, 11.55], [7.197, 1.58, 5.678], [5.121, 6.395, 10.332], [3.22, 4.369, 9.424], [8.2, 3.613, 11.465], [8.646, 0.603, 7.671], [5.951, 3.956, 12.873], [1.56, 3.396, 7.265], [2.054, 3.38, 8.811], [3.763, 7.115, 9.686], [5.835, 10.219, 18.937], [9.264, 6.722, 11.989], [0.531, 1.658, 12.17], [2.666, 5.942, 9.546], [7.62, 7.162, 7.977], [9.89, 1.242, 5.436], [4.726, 0.668, 8.761], [4.891, 9.369, 11.033], [1.893, 1.895, 12.955], [8.622, 8.436, 7.974], [9.908, 9.69, 11.02], [7.426, 6.93, 9.542], [3.966, 1.452, 9.911], [8.231, 10.22, 14.319], [9.582, 4.357, 9.218], [0.354, 4.46, 6.986], [9.8, 8.1, 11.322], [4.675, 0.869, 5.501], [4.265, 4.461, 6.67], [8.58, 10.412, 11.65], [3.661, 10.243, 6.106], [3.628, 4.022, 10.897], [8.454, 5.859, 7.393], [9.65, 7.267, 16.01], [5.608, 1.663, 7.838], [7.229, 1.754, 13.04], [6.298, 7.531, 7.09], [5.51, 1.214, 16.682], [7.002, 1.275, 24.431], [8.457, 8.529, 19.676], [5.564, 1.274, 22.905], [6.64, 1.455, 18.522], [10.819, 4.769, 22.901], [6.676, 10.023, 22.618], [9.447, 4.768, 24.369], [4.15, 6.529, 22.426], [10.814, 1.273, 22.902], [3.824, 8.619, 18.505], [5.561, 8.275, 22.911], [4.148, 10.027, 22.423], [8.149, 10.022, 24.003], [9.408, 3.014, 22.418], [4.094, 6.702, 20.269], [8.152, 6.521, 24.003], [8.152, 3.018, 24.001], [0.593, 8.778, 14.495], [2.818, 8.434, 20.674], [4.19, 8.279, 24.383], [0.934, 4.8, 18.797], [6.928, 8.412, 16.147], [9.402, 6.524, 22.419], [4.261, 9.952, 20.241], [9.613, 10.067, 20.299], [1.75, 8.274, 24.43], [3.113, 0.991, 19.674], [2.899, 6.524, 24.008], [9.22, 2.76, 20.322], [6.685, 3.022, 22.61], [10.642, 1.314, 20.802], [10.455, 6.639, 18.76], [4.058, 2.849, 20.259], [1.435, 3.021, 22.61], [7.008, 4.77, 24.431], [1.494, 8.127, 19.125], [8.266, 4.0, 14.187], [5.096, 6.343, 18.45], [2.901, 3.021, 24.004], [7.536, 6.02, 19.648], [5.44, 8.192, 20.766], [1.428, 6.523, 22.617], [7.538, 4.77, 17.021], [1.426, 10.024, 22.617], [9.227, 6.704, 20.312], [2.897, 10.025, 24.007], [9.442, 8.273, 24.374], [7.508, 3.242, 19.443], [6.374, 4.73, 18.63], [4.192, 1.274, 24.379], [4.157, 3.02, 22.422], [2.29, 4.576, 15.443], [6.677, 6.524, 22.62], [1.755, 4.771, 24.43], [10.813, 8.274, 22.903], [5.568, 4.771, 22.906], [10.269, 4.748, 20.626], [1.242, 6.077, 14.651], [2.378, 6.218, 19.328], [9.398, 10.024, 22.416], [4.991, 4.782, 20.669], [5.349, 1.322, 20.827], [7.002, 8.273, 24.433], [1.675, 8.078, 17.092], [5.429, 3.551, 15.417], [1.75, 1.277, 24.432], [8.227, 0.933, 19.923], [3.504, 7.656, 16.763], [5.164, 3.015, 18.592], [4.196, 4.772, 24.375], [9.442, 1.268, 24.376], [7.635, 6.435, 11.956], [3.514, 4.24, 13.852], [10.867, 9.899, 18.706], [0.539, 0.857, 16.043], [2.338, 3.525, 19.442], [9.512, 9.649, 16.359], [3.805, 8.971, 15.339], [10.666, 8.249, 20.829], [8.164, 1.208, 17.195], [5.795, 9.933, 14.596], [1.571, 1.576, 18.078], [10.192, 3.016, 18.626], [4.136, 2.231, 11.993], [2.121, 0.01, 14.445], [9.503, 6.864, 13.58], [3.378, 5.688, 16.473], [7.612, 6.31, 15.168], [6.592, 8.164, 18.44], [9.129, 3.047, 16.282], [0.812, 4.216, 16.824]]}, "run_times": ["melt and quench of 2 cells with the learned potential PET-MAD, 64 runs (164 atoms): 2,375 to 5,383 s each on 4 vCPUs (AMD EPYC, Intel Xeon).", "r²SCAN relaxation, 128 runs (164 atoms): 133 to 978 s each on 16 vCPUs (AMD EPYC, Intel Xeon).", "HSE06 single point, 4 runs (164 atoms): 462 to 799 s each on 16 vCPUs (AMD EPYC, Intel Xeon)."]}